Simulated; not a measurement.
{"material": "SnSe₂ on ZrNI", "family": "stacked monolayers of unlike semiconductors", "design": {"first": "ZrNI", "second": "SnSe2"}, "what": "The band offsets of one monolayer on another. The barrier for an electron is the second sheet's conduction edge less the first's, and for a hole the first's valence edge less the second's. Where a sheet's two faces are of different elements, the one named last faces the other sheet. A polar sheet's free structure may be given either way up. No sheet's stability was tested. Structures are Cartesian, in Å.", "method": "Each free sheet is relaxed in r²SCAN+rVV10 within its structure type, after a rough relaxation in PBEsol. Its band edges against the vacuum are HSE06's, with r²SCAN's shift by spin–orbit coupling. A slightly strained common cell, relaxed in r²SCAN+rVV10, adds the dipole that joining makes. It stands for a twisted or incommensurate stack, on which the spacing and binding depend. The sheets' mixing of states and screening of each other are left out, as are excitons, and an alloy is one ordered cell. All is in VASP, without spin polarisation.", "check_against_measurements": {"summary": "No barrier for electrons was scored against a measurement in this family. Five between dichalcogenides of Mo, W or Pt were missed by 0.07 eV on average (Baranowski 2017, Li 2021, Catanzaro 2023, Zhao 2024, Zhang 2025). The one that was found for another sheet, from MoS₂ into BN, is converted from two measurements for holes that disagree (Xing 2020, Huberich 2026), and the calculation is 1.3 eV under their mean. The barrier for holes failed its check, mostly through doubtful measurements that it missed by up to 2.8 eV, as from WSe₂ into SnS₂ (Zribi 2019). It was 0.4 to 0.5 eV too small into BN from three dichalcogenides (Ulstrup 2019, Sushko 2020, Magorrian 2022), and 0.4 too large from MoSe₂ into PbI₂ (Xiao 2020). From WS₂ into GaS it is 0.97 eV, against 0.58 for stoichiometric GaS and 0.92 for a sulphur-poor film (Lu 2021). The least change below is a guess from those misses. No binding energy was checked.", "properties": {"barrier for electrons": {"bar": "unchecked", "least_change_taken_as_resolved": "0.6 eV"}}, "failed": {"barrier for holes": "an error in a change of 1.12 eV, against a bar of 0.35 and 1.07 for predicting no change, mostly through three doubtful measurements among nine"}}, "first": {"name": "ZrNI", "formula": "ZrNI", "structure_type": "like β-ZrNCl", "edges_against_the_facing_vacuum_eV": {"r2SCAN": {"valence": -5.432, "conduction": -4.397}, "HSE06": {"valence": -5.728, "conduction": -4.191}, "HSE06_with_spin_orbit_shift": {"valence": -5.343, "conduction": -4.175}}, "edges_in_this_cell's_zone": ["Γ", "K"], "gap_eV": 1.168, "least_direct_gap_eV": 2.398, "vacuum_rise_from_far_to_facing_side_eV": -0.0, "before_relaxing": {"symbols": ["I", "Zr", "N", "N", "Zr", "I"], "cell": [[3.62, 0.0, 0.0], [-1.81, 3.135012, 0.0], [0.0, 0.0, 21.206068]], "positions": [[1.81, 1.045004, 7.0], [0.0, 0.0, 9.303034], [-0.0, 2.090008, 9.753034], [0.0, 0.0, 11.453034], [-0.0, 2.090008, 11.903034], [1.81, 1.045004, 14.206068]]}, "relaxed": {"symbols": ["I", "Zr", "N", "N", "Zr", "I"], "cell": [[3.727446, 0.0, 0.0], [-1.863723, 3.228063, 0.0], [0.0, 0.0, 20.955264]], "positions": [[1.863723, 1.076021, 7.0], [0.0, -0.0, 9.203664], [0.0, 2.152042, 9.609057], [0.0, -0.0, 11.346207], [0.0, 2.152042, 11.7516], [1.863723, 1.076021, 13.955264]]}}, "second": {"name": "SnSe2", "formula": "SnSe2", "structure_type": "octahedra, like CdI₂", "edges_against_the_facing_vacuum_eV": {"r2SCAN": {"valence": -6.34, "conduction": -5.214}, "HSE06": {"valence": -6.574, "conduction": -5.08}, "HSE06_with_spin_orbit_shift": {"valence": -6.52, "conduction": -5.068}}, "edges_in_this_cell's_zone": ["Γ", "M"], "gap_eV": 1.452, "least_direct_gap_eV": 1.83, "vacuum_rise_from_far_to_facing_side_eV": -0.0, "before_relaxing": {"symbols": ["Se", "Sn", "Se"], "cell": [[3.7037, 0.0, 0.0], [-1.85185, 3.207498, 0.0], [0.0, 0.0, 16.922763]], "positions": [[-0.0, 2.138332, 7.0], [0.0, 0.0, 8.461381], [1.85185, 1.069166, 9.922763]]}, "relaxed": {"symbols": ["Se", "Sn", "Se"], "cell": [[3.819432, 0.0, 0.0], [-1.909716, 3.307725, 0.0], [0.0, 0.0, 17.158352]], "positions": [[-0.0, 2.20515, 7.0], [-0.0, 0.0, 8.579176], [1.909716, 1.102575, 10.158352]]}}, "alignment": "type II, with electrons in SnSe₂ and holes in ZrNI, 0.33 eV apart", "barriers_from_first_into_second_eV": {"electron": -0.84, "hole": 1.124}, "stack": {"principal_strains": [[0.0124, 0.0124], [-0.012, -0.012]], "spacing_A": 3.689, "rigid_binding_meV_per_A2": 13.51, "rise_of_second_sheet_by_the_dipole_eV": 0.053, "before_relaxing": {"symbols": ["I", "Zr", "N", "N", "Zr", "I", "I", "Zr", "N", "N", "Zr", "I", "I", "Zr", "N", "N", "Zr", "I", "I", "Zr", "N", "N", "Zr", "I", "I", "Zr", "N", "N", "Zr", "I", "I", "Zr", "N", "N", "Zr", "I", "I", "Zr", "N", "N", "Zr", "I", "Se", "Sn", "Se", "Se", "Sn", "Se", "Se", "Sn", "Se", "Se", "Sn", "Se", "Se", "Sn", "Se", "Se", "Sn", "Se", "Se", "Sn", "Se"], "cell": [[9.984323, 0.0, 0.0], [4.992161, 8.646677, 0.0], [0.0, 0.0, 27.587616]], "positions": [[7.844825, 5.352705, 7.0], [8.557991, 7.411437, 9.203664], [9.984323, 5.764451, 9.609057], [8.557991, 7.411437, 11.346207], [9.984323, 5.764451, 11.7516], [7.844825, 5.352705, 13.955264], [11.410655, 4.117465, 7.0], [12.123821, 6.176198, 9.203664], [3.56583, 4.529212, 9.609057], [12.123821, 6.176198, 11.346207], [3.56583, 4.529212, 11.7516], [11.410655, 4.117465, 13.955264], [4.992161, 2.882226, 7.0], [5.705327, 4.940958, 9.203664], [7.131659, 3.293972, 9.609057], [5.705327, 4.940958, 11.346207], [7.131659, 3.293972, 11.7516], [4.992161, 2.882226, 13.955264], [8.557991, 1.646986, 7.0], [9.271157, 3.705719, 9.203664], [10.697489, 2.058733, 9.609057], [9.271157, 3.705719, 11.346207], [10.697489, 2.058733, 11.7516], [8.557991, 1.646986, 13.955264], [2.139498, 0.411747, 7.0], [2.852664, 2.470479, 9.203664], [4.278995, 0.823493, 9.609057], [2.852664, 2.470479, 11.346207], [4.278995, 0.823493, 11.7516], [2.139498, 0.411747, 13.955264], [10.697489, 7.823184, 7.0], [6.418493, 1.23524, 9.203664], [12.836986, 8.23493, 9.609057], [6.418493, 1.23524, 11.346207], [12.836986, 8.23493, 11.7516], [10.697489, 7.823184, 13.955264], [4.278995, 6.587944, 7.0], [0.0, 0.0, 9.203664], [6.418493, 6.999691, 9.609057], [0.0, 0.0, 11.346207], [6.418493, 6.999691, 11.7516], [4.278995, 6.587944, 13.955264], [12.433821, 5.522705, 20.587616], [11.720655, 7.581437, 19.00844], [10.294323, 5.934451, 17.429264], [8.867991, 4.287465, 20.587616], [8.154825, 6.346198, 19.00844], [6.728493, 4.699212, 17.429264], [1.736332, 1.816986, 20.587616], [11.007489, 3.875719, 19.00844], [9.581157, 2.228733, 17.429264], [5.302161, 3.052226, 20.587616], [4.588995, 5.110958, 19.00844], [3.162664, 3.463972, 17.429264], [8.154825, 0.581747, 20.587616], [7.441659, 2.640479, 19.00844], [6.015327, 0.993493, 17.429264], [9.581157, 7.993184, 20.587616], [3.87583, 1.40524, 19.00844], [7.441659, 8.40493, 17.429264], [6.015327, 6.757944, 20.587616], [0.31, 0.17, 19.00844], [13.860152, 7.169691, 17.429264]]}, "relaxed": {"symbols": ["I", "Zr", "N", "N", "Zr", "I", "I", "Zr", "N", "N", "Zr", "I", "I", "Zr", "N", "N", "Zr", "I", "I", "Zr", "N", "N", "Zr", "I", "I", "Zr", "N", "N", "Zr", "I", "I", "Zr", "N", "N", "Zr", "I", "I", "Zr", "N", "N", "Zr", "I", "Se", "Sn", "Se", "Se", "Sn", "Se", "Se", "Sn", "Se", "Se", "Sn", "Se", "Se", "Sn", "Se", "Se", "Sn", "Se", "Se", "Sn", "Se"], "cell": [[9.984323, 0.0, 0.0], [4.992161, 8.646677, 0.0], [0.0, 0.0, 27.79761]], "positions": [[7.844874, 5.352795, 7.000177], [8.557964, 7.41137, 9.19481], [9.984067, 5.764316, 9.594155], [8.558426, 7.411728, 11.318695], [9.984255, 5.764524, 11.716845], [7.85034, 5.355924, 13.915302], [11.410513, 4.117587, 7.00023], [12.123786, 6.176413, 9.194921], [3.565601, 4.530146, 9.59316], [12.122911, 6.176248, 11.31916], [3.566132, 4.528986, 11.717236], [11.408634, 4.117647, 13.92145], [4.992115, 2.882244, 7.000212], [5.705114, 4.940696, 9.194677], [7.132437, 3.29395, 9.593173], [5.706193, 4.939137, 11.318433], [7.131456, 3.293738, 11.717177], [4.993819, 2.882847, 13.922128], [8.558406, 1.647058, 7.000048], [9.271433, 3.705562, 9.19497], [10.697868, 2.05868, 9.593405], [9.271277, 3.705112, 11.319466], [10.697175, 2.058986, 11.717239], [8.55253, 1.643142, 13.913412], [2.139373, 0.411372, 7.0], [2.852872, 2.470481, 9.194691], [4.278653, 0.823053, 9.593048], [2.854016, 2.471845, 11.318568], [4.279145, 0.823911, 11.716826], [2.136186, 0.418211, 13.904382], [10.697524, 7.82301, 7.000195], [6.418561, 1.235529, 9.194622], [12.836864, 8.234953, 9.593359], [6.417237, 1.235524, 11.318461], [12.836609, 8.23457, 11.716955], [10.697023, 7.822199, 13.920459], [4.278837, 6.588361, 7.000033], [-0.000129, 0.00019, 9.194823], [6.418394, 6.999758, 9.593308], [-0.000797, 0.000307, 11.320073], [6.418836, 6.999753, 11.716193], [4.282957, 6.582338, 13.904024], [12.433852, 5.522143, 20.795504], [11.71968, 7.580918, 19.199887], [10.292616, 5.933494, 17.597828], [8.866846, 4.287185, 20.795212], [8.154585, 6.345931, 19.201313], [6.722497, 4.69689, 17.602272], [1.738116, 1.817383, 20.796257], [11.007468, 3.877421, 19.198022], [9.58809, 2.232225, 17.603795], [5.302339, 3.051041, 20.797356], [4.589665, 5.108989, 19.201051], [3.162815, 3.462739, 17.598952], [8.153489, 0.583643, 20.797317], [7.44046, 2.639564, 19.199239], [6.016678, 0.995578, 17.59763], [9.582763, 7.99316, 20.796521], [3.877526, 1.40553, 19.200953], [7.445047, 8.397746, 17.610396], [6.01441, 6.757382, 20.79761], [0.30937, 0.171228, 19.20452], [13.856725, 7.175919, 17.609962]]}}, "run_times": ["r²SCAN+rVV10 relaxation of a free sheet in VASP, on 9×9 k-points (6 atoms): 434 s on 16 vCPUs (AMD EPYC).", "r²SCAN and HSE06 bands of a free sheet in VASP, on 12×12 k-points, 2 runs (3 to 6 atoms): 139 to 520 s each on 16 vCPUs (AMD EPYC, Intel Xeon).", "r²SCAN bands of a free sheet with spin–orbit coupling in VASP, on 24×24 k-points, 2 runs (3 to 6 atoms): 206 to 272 s each on 16 vCPUs (AMD EPYC, Intel Xeon).", "r²SCAN+rVV10 relaxation of a free sheet in VASP, on 8×8 k-points (3 atoms): 211 s on 16 vCPUs (AMD EPYC).", "r²SCAN+rVV10 search for the stack's spacing in VASP, on 3×3 k-points (63 atoms): 5,184 s on 16 vCPUs (Intel Xeon).", "r²SCAN+rVV10 relaxation of the stack in VASP, on 3×3 k-points (63 atoms): 3,400 s on 16 vCPUs (AMD EPYC).", "r²SCAN+rVV10 energy and dipole of the stack in VASP, on 3×3 k-points (63 atoms): 950 s on 16 vCPUs (AMD EPYC).", "r²SCAN+rVV10 energy and dipole of the stack's lower sheet in VASP, on 3×3 k-points (42 atoms): 750 s on 16 vCPUs (AMD EPYC).", "r²SCAN+rVV10 energy and dipole of the stack's upper sheet in VASP, on 3×3 k-points (21 atoms): 469 s on 16 vCPUs (AMD EPYC)."]}